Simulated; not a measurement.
{"molecule": "GeCl(NMe2)2", "what": "The cross section and rate for the ionisation of chlorobis(dimethylamido)germanium by electrons, with its polarisability, in the gas", "formula": "C4H12ClGeN2", "ligands": {"NMe2": "dimethylamido"}, "about": "Each species is calculated as one molecule in vacuum, in its lowest form found. Molecules are chosen to fill series, and some have never been made.", "series": ["The ions of MCl(NMe2)2, in the gas", "The ions of Ge(NMe2)2X, in the gas", "The ions of GeClX2, in the gas", "The ions of GeClₙ(NMe2)2, in the gas", "The ions of GeCl₃₋ₙ(NMe2)ₙ, in the gas", "The ions of GeCl(NMe2)ₙ, in the gas"], "method": {"structure": "The lowest form found of the neutral, a doublet, from starts that the learned potential OrbMol-v2 proposed. It was relaxed in ωB97X-D3(BJ), in PySCF.", "cross_section": "The binary-encounter-Bethe (BEB) model of Kim and Rudd (Phys. Rev. A 50, 3954), a formula with no fitted constant, on the binding and kinetic energies of Hartree–Fock orbitals from PySCF 2.15.1. Those are in def2-TZVP. The level with the largest share (91%) of the orbital that ωB97X-D3(BJ)'s ion lacks is moved to ωB97M-V's vertical ionisation energy, as is any that lies above that, and the others keep Hartree–Fock's energies, which are often too deep. The rates depend strongly on those levels, so they're rougher than the peak. It's the total over all the ions that a collision gives, but leaves out excitation followed by autoionisation. Orbitals of like energies are listed together. Atoms beyond Ne have that basis uncontracted, and SBKJC core potentials, after Huo and Kim (Chem. Phys. Lett. 319, 576). Ionisation from those cores is left out.", "on_G₀W₀'s_levels": "The same sum, on ωB97X-D3(BJ)'s orbitals in that basis, with their binding energies from PySCF's G₀W₀ (density-fitted, by analytic continuation), and with no level moved. Each estimates a band of the photoelectron spectrum, without spin–orbit coupling, though beyond about 20 eV a real band often breaks up into satellites. Levels that DFT puts deeper than 40 eV only keep DFT's energies, and are marked so. A level's make-up is Löwdin's, in the free atoms' orbitals. Each spin has levels of its own, which only roughly stand for the ion's multiplets.", "dipole_and_polarisability": "ωB97M-V without its VV10 term, in PySCF, with all electrons in x2c-TZVPPall and diffuse functions. The polarisability is the electronic part alone, from the dipole in small static fields."}, "checks_against_measurements": ["On 13 measured peak cross sections of main-group molecules (etchants, CO2 and halides of Si, Ga, Ge and Sn), BEB on Hartree–Fock's levels is off by a mean of 1.54 Å² (20.6%), and it misses the limits that were set beforehand (20% in values, 50% in their differences, and 85% of those with the right sign). Its mean signed error is -9.8%, and its largest is 3.71 Å². Its differences between related molecules are 38% off, and 10 of the 11 that are clearly not zero have the right sign. On those 13, BEB on G₀W₀'s levels is off by 22.7%, and misses the limits too. On 7 more (alcohols, oxides of nitrogen and C2H2), which are too few to judge, the two are off by 12.5% and 20.6%, or 16.1% and 19.5% with a rough value for SiMe4.", "The rates, and the cross sections away from the peak, aren't checked.", "On 240 measured photoelectron bands up to 20 eV, of 50 small closed-shell molecules with no metal (matched in order), G₀W₀ is off by a mean of 0.24 eV (1.6%) and at most 1.0 eV, which passes the limit of 3% that was set beforehand. On 58 measured first bands of closed shells, many with heavy atoms, G₀W₀ is off by a mean of 0.15 eV (1.3%) and at most 0.5 eV, which passes the limit of 3% that was set beforehand. Radicals' aren't checked.", "On 16 measured polarisabilities (of hydrides, halides, three metallocenes and OsO4), ωB97M-V is off by a mean of 0.31 Å³ (3.6%), which passes the limit of 6% that was set beforehand, as do its trends. It had no case like this one, so this counts as unchecked."], "doubts": ["Some of these results are doubtful; see the notes after them."], "vertical_ionisation_energy_eV": {"ωB97M-V": 7.71, "PBE0-D3(BJ)": 7.56, "r²SCAN-D4": 7.43, "B2GP-PLYP-D3(BJ)": 7.79}, "Hartree–Fock_orbitals_[binding_eV,kinetic_eV,electrons]": [[9.0, 31.2, 1, "moved to the ionisation energy"], [9.5, 37.7, 1], [9.9, 40.0, 2], [10.9, 34.5, 1], [12.0, 26.2, 2], [12.2, 22.4, 1], [12.5, 22.5, 1], [12.8, 34.6, 1], [13.1, 28.8, 1], [13.1, 35.8, 1], [13.5, 29.2, 1], [14.1, 33.4, 4], [14.8, 27.4, 4], [15.2, 24.6, 1], [15.7, 23.9, 1], [16.3, 33.6, 3], [16.6, 32.3, 1], [16.9, 27.5, 3], [17.4, 27.1, 3], [18.8, 28.2, 1], [19.3, 27.9, 1], [22.7, 38.8, 2], [23.5, 34.1, 2], [26.0, 36.9, 4], [28.8, 14.5, 2], [32.4, 46.0, 3], [33.1, 45.7, 1], [306.2, 436.0, 8], [423.3, 601.9, 4]], "BEB_cross_section_Å²": {"8 eV": 0.0344, "10 eV": 0.338, "12 eV": 1.01, "15 eV": 2.89, "20 eV": 7.47, "30 eV": 14.4, "50 eV": 20.2, "70 eV": 21.4, "100 eV": 20.8, "200 eV": 16.4, "500 eV": 9.54, "1000 eV": 5.76}, "its_peak": {"eV": 74, "Å²": 21.4}, "BEB_rate_coefficient_for_Maxwellian_electrons_m³_per_s": {"kT = 2 eV": {"value": 6.2e-16, "with_the_methods'_highest_and_lowest_ionisation_energies": [6.1e-16, 6.9e-16]}, "kT = 3 eV": {"value": 4.5e-15, "with_the_methods'_highest_and_lowest_ionisation_energies": [4.4e-15, 4.7e-15]}, "kT = 5 eV": {"value": 2.8e-14, "with_the_methods'_highest_and_lowest_ionisation_energies": [2.8e-14, 2.8e-14]}, "kT = 10 eV": {"value": 1.4e-13, "with_the_methods'_highest_and_lowest_ionisation_energies": [1.4e-13, 1.5e-13]}}, "on_G₀W₀'s_levels": {"G₀W₀_levels_[binding_eV,kinetic_eV,electrons,make-up]": [[8.0, 32.6, 1, "35% N 2p, 26% Ge 4p"], [8.7, 41.5, 2, "66% N 2p"], [8.9, 36.9, 1, "57% N 2p"], [9.8, 35.4, 1, "44% N 2p"], [11.1, 26.3, 2, "86% Cl 3p"], [11.4, 22.4, 2, "84% Cl 3p"], [12.1, 36.4, 2, "34% N 2p, 25% C 2p"], [12.3, 29.3, 1, "42% Cl 3p"], [12.6, 29.7, 1, "39% Cl 3p"], [13.2, 33.7, 3, "53% C 2p, 33% H 1s"], [13.4, 33.3, 1, "53% C 2p, 33% H 1s"], [14.0, 28.0, 4, "59% C 2p, 38% H 1s"], [14.5, 24.7, 2, "37% C 2p, 22% H 1s"], [15.2, 33.6, 3, "49% C 2p, 26% N 2p"], [15.5, 30.8, 3, "47% C 2p, 24% N 2p"], [15.8, 27.1, 3, "48% C 2p, 22% H 1s"], [16.1, 28.4, 1, "43% C 2p, 27% N 2p"], [17.4, 29.5, 2, "27% C 2p, 25% N 2p"], [20.2, 39.9, 2, "32% H 1s, 24% C 2s"], [20.8, 33.8, 2, "24% H 1s, 23% C 2s"], [23.0, 38.1, 4, "48% C 2s, 31% H 1s"], [24.2, 14.7, 2, "83% Cl 3s"], [27.6, 46.7, 3, "44% N 2s, 24% C 2s"], [28.1, 46.1, 1, "46% N 2s, 22% C 2s"], [280.2, 435.5, 8, "99% C 1s", "DFT's"], [392.2, 601.4, 4, "100% N 1s", "DFT's"]], "BEB_cross_section_Å²": {"8 eV": 0.00404, "10 eV": 0.53, "12 eV": 1.52, "15 eV": 4.09, "20 eV": 9.56, "30 eV": 17.3, "50 eV": 23.4, "70 eV": 24.4, "100 eV": 23.5, "200 eV": 18.3, "500 eV": 10.6, "1000 eV": 6.35}, "its_peak": {"eV": 70, "Å²": 24.4}, "BEB_rate_coefficient_for_Maxwellian_electrons_m³_per_s": {"kT = 2 eV": 8.6e-16, "kT = 3 eV": 6e-15, "kT = 5 eV": 3.6e-14, "kT = 10 eV": 1.8e-13}, "agreement": "Its first level, at 7.96 eV, is 3% above ωB97M-V's vertical ionisation energy. Its peak is 14% above that on Hartree–Fock's levels, and its rate at kT = 3 eV is 36% above theirs."}, "in_ωB97M-V": {"dipole_moment_D": 2.6, "mean_polarisability_Å³": 18.3}, "atoms_in_ωB97X-D3(BJ)_Å": "Ge 0.000 0.000 0.000; Cl -1.071 -1.535 1.159; C 2.153 1.673 0.788; N 1.052 0.842 1.247; C 0.522 1.234 2.541; H 1.880 2.744 0.737; H 3.005 1.577 1.485; H 2.484 1.345 -0.208; H -0.309 0.575 2.829; H 1.313 1.140 3.307; H 0.167 2.282 2.549; C 2.110 -1.780 -0.561; N 1.191 -0.810 -1.145; C 0.690 -1.226 -2.446; H 2.469 -1.423 0.415; H 1.643 -2.773 -0.413; H 2.985 -1.909 -1.223; H 0.163 -2.200 -2.415; H -0.008 -0.474 -2.847; H 1.528 -1.320 -3.160", "notes_on_the_results": {"doubts": ["In ωB97M-V, GeCl(NMe2)2⁺ at the neutral's structure is a mixture of spins (⟨S²⟩ is 0.23, against 0.00 for a pure singlet), and no energy is corrected for that."]}, "run_times": ["ωB97X-D3(BJ) relaxations of a neutral species, with its vibrations, and its single points in four functionals and with spin–orbit coupling, and its ions at that structure, its Hartree–Fock orbitals and its dipole in small fields, in PySCF (20 atoms): 1,858 s on 8 vCPUs (Intel Xeon).", "ωB97X-D3(BJ) single points of a neutral and its cation, with the neutral's Hartree–Fock orbitals and G0W0 levels, in PySCF (20 atoms): 720 s on 8 vCPUs (AMD EPYC)."]}